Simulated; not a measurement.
{"property": "binding of a point defect to a dislocation", "host": "Si", "host_structure": "diamond-cubic", "dislocation": "perfect 60° dislocation", "burgers_vector": "1/2⟨110⟩, 3.85 Å long", "line": "⟨110⟩", "glide_plane": "{111}", "form": "glide set, with a 5/7 ring and its core atoms paired along the line (rings as seen along the line)", "defect": "interstitial Mg", "series": ["Interstitials at the perfect 60° dislocation (glide set) in Si, by defect", "Interstitial Mg at the dislocations of Si, by dislocation", "Interstitial Mg at the perfect 60° dislocation (glide set) in diamond-cubic elements, by host"], "definition": "The defect's energy in the perfect crystal less that at its best place found at the core, each over the same cell without it, so that a positive value means attraction. The defect is defined by the atoms added and removed, and may take any shape. The main value has the Fermi level at the middle of each method's own gap, and on each side the charge that HSE06 makes stable there, among those found. The cores' own bands keep their filling.", "cell": "A periodic cell of 576 atoms, 15.4 Å long along the line, has two straight dislocations of opposite sign. Each lies 18 Å from the nearest other, and the cell was strained to cancel its mean stress, except along the line. They were begun undissociated, and the cell is too small for widely split partials. One dislocation takes the defect.", "method": "Plane-wave PAW DFT in our DFT code, at 0 K, with no vibrations or spin–orbit coupling. Every run has a cutoff of 330 eV (the middle of its fade, and below the program's default for many elements) and Gaussian smearing of 0.01 eV. r²SCAN relaxed the structures, at its own lattice. The values in HSE06 and a dielectric-dependent r²SCAN hybrid (8.5% exact exchange, which is 1/ε∞ in r²SCAN) are single points on those. Each supercell's energy follows our DFT code's search for lower electronic states, magnetic ones included. The reference is a perfect supercell of 576 atoms with the same length along the line. Forces are under 0.02 eV/Å, at the k-point (¼, ¼, ¼). Charged cells have Kumagai and Oba's correction, with r²SCAN's static permittivity (a mean of 11.7), and the two cells are aligned by the potential at the atoms farthest from the cores. A charge counts only where our own test finds its carriers bound to the defect, and not spread through the cell or along a core. A carrier that only a hybrid's own relaxation would trap is missed.", "search": "At the core the learned potential PET-MAD made 96 relaxations, from unlike hollows and other places and from random leaps. At each charge of the main search another learned potential relaxed 76 starts. In 120 more in all, the interstitial had changed places with a near atom. DFT relaxed 12 structures: the lowest of those, and at other charges its own lowest. The perfect crystal was searched likewise, with 3 in DFT.", "known_errors": "This kind of calculation missed its small check against measurements. In Si, r²SCAN binds neutral O 44% and neutral B 90% more strongly than measured, and neutral Au 53% more weakly, though measurements average over sites. A weaker check of sites, mostly against images of nitride alloys, passed with 9 of 10: in eight cases in GaN, AlN and diamond (four from one experiment) r²SCAN puts the solute on the observed side of the core, as its size alone would, and in GaN it picks the dislocation that gathers more Al, but not the one that gathers more Mg. Binding energies in other hosts, and the charge levels, are unchecked. In 15 repeats, a cell with 1.8 times the atoms changed r²SCAN's binding by 0.025 eV (3%) on average, and by up to 0.08 eV (20%) for a charged dopant in GaAs. In 5, a longer line changed it by 0.016 eV (1%) on average. In 29 random cases, two searches from different seeds, one twice as wide and neither with exchanges of atoms, gave main values within 0.05 eV in 25. For a vacancy and an interstitial in SiC they differed by 0.6 and 0.7 eV (19 and 66%). In 6 cases the energy at some charge differed by over 0.1 eV, so the other charges and the levels are less sure. On 67 bindings in 14 semiconductors, r²SCAN in VASP differed by 0.024 eV (2%) on average, and at most by 0.18 eV (43%), for Cu in InP. That leaves out five in which VASP ended in another spin state, and those in which it gave no value. In 58 tests of r²SCAN, PBEsol and RPBE on small cells, these settings gave forces within 0.5% of those at 600 eV with the default cores.", "doubts": ["Some of these results are doubtful; see the notes after them."], "charge": {"at_the_core": 0, "in_the_perfect_crystal": 2}, "binding_energy_eV": {"r²SCAN": 1.41, "HSE06": 1.34, "dielectric-dependent r²SCAN hybrid": 1.38}, "agreement": "All find attraction. They span 0.07 eV, or 5% of their mean size.", "by_charge": {"+2": {"r²SCAN at the core": "9 Si at 2.71–3.33 Å, 0.0 μB", "r²SCAN in the perfect crystal": "10 Si at 2.50–2.78 Å, 0.0 μB", "binding_eV": {"r²SCAN": 1.07, "HSE06": 1.03}}, "+1": {"r²SCAN at the core": "12 Si at 2.77–3.41 Å, 1.0 μB", "r²SCAN in the perfect crystal": "10 Si at 2.50–2.78 Å, 0.9 μB", "binding_eV": {"r²SCAN": 1.52, "HSE06": 1.57}}, "0": {"r²SCAN at the core": "6 Si at 2.56–3.10 Å, 0.0 μB", "r²SCAN in the perfect crystal": "leaves electrons in a band"}, "−2": {"r²SCAN at the core": "leaves electrons in a band", "r²SCAN in the perfect crystal": "not calculated"}}, "charge_levels": {"about": "Transitions between the charges that count, in eV above the perfect crystal's valence edge, so with no shallow, hydrogen-like ones. HSE06 has only the charges that r²SCAN makes stable in or near its gap, at the core or in the crystal. The core's are given only within the window in which the clean core stays neutral, as judged by the clean array's bands and by opening a bond to trap two carriers.", "r²SCAN": {"crystal's_gap": 0.77, "in_the_perfect_crystal": {"+2/+1": 0.58}, "window": [0.21, 0.34], "at_the_core": {"+1/0": 0.3}, "binding_eV_with_the_Fermi_level_at_the_window's_ends": [1.15, 1.31]}, "HSE06": {"crystal's_gap": 1.15, "in_the_perfect_crystal": {"+2/+1": 0.92}, "window": [0.23, 0.73], "at_the_core": {"+2/+1": 0.38, "+1/0": 0.46}, "binding_eV_with_the_Fermi_level_at_the_window's_ends": [1.03, 1.65]}}, "by_place": {"about": "r²SCAN's binding at each unlike place that it relaxed, with the charge +2 there and in the perfect crystal.", "columns": ["x from the core's middle (Å)", "y", "the clean site's volume (% over the crystal's)", "nearest atoms", "binding (eV)"], "rows": [[-0.7, 0.5, 3.3, "9 Si at 2.71–3.33 Å", 1.07], [-0.4, -0.8, 6.6, "12 Si at 2.76–3.41 Å", 1.04], [0.4, -1.9, 6.7, "11 Si at 2.66–3.28 Å", 0.81], [0.4, -1.8, 9.1, "10 Si at 2.60–3.12 Å", 0.71]]}, "structures_in_r²SCAN": {"about": "Of the main states. Atoms are given in Å from the guest, with z along the line, and at the core y normal to {111}. The crystal's nearest neighbours are 2.36 Å apart. An interstitial's clean site is the six nearest atoms of the clean cell. A Löwdin charge depends on its basis, and suits only a comparison of the two places.", "clean_core": {"period_ang": 7.7, "in_7.70_ang_of_line": {"rings_of_3_4_5_or_7_atoms": {"5": 5, "7": 6}, "atoms_without_their_four_usual_neighbours": {}}, "shortest_and_longest_bonds_ang": {"Si–Si": [2.28, 2.54]}, "least_and_greatest_bond_angle_deg": [91, 138]}, "at_the_core": {"ang_from_the_core's_middle": 2.5, "side": "level with its middle", "clean_site's_Voronoi_volume_percent_over_the_crystal's": 3.0, "electron's_potential_energy_at_the_clean_site_over_the_far_atoms'_eV": -0.09, "nearest_atoms": "6 Si at 2.56–3.10 Å", "host_atoms_that_moved_over_0.3_bonds": 3, "Lowdin_charge_e": 1.39, "moment_added_to_the_cell_muB": 0.0, "atoms": ["Mg 0.00 0.00 0.00", "Si 2.45 0.60 -0.49", "Si -2.07 -0.74 -1.47", "Si -1.47 0.97 2.18", "Si -2.83 0.65 0.29", "Si -0.82 -2.70 -0.80", "Si -0.99 0.77 -2.83", "Si 0.18 -0.29 3.28", "Si -0.38 3.05 1.85", "Si 0.54 -3.36 1.15", "Si -0.27 2.92 -2.14", "Si 3.51 -0.34 1.34", "Si -1.22 3.80 -0.16", "Si -0.54 -2.59 3.12", "Si 2.92 2.86 -0.32", "Si 2.47 0.46 3.27", "Si 2.93 -2.66 1.24", "Si 3.40 -0.35 -2.43"]}, "in_the_perfect_crystal": {"nearest_atoms": "10 Si at 2.50–2.78 Å", "host_atoms_that_moved_over_0.3_bonds": 0, "Lowdin_charge_e": 1.61, "moment_added_to_the_cell_muB": 0.0, "charge_correction_eV": 0.27, "atoms": ["Mg 0.00 0.00 0.00", "Si 1.18 -0.84 2.04", "Si 1.18 -0.84 -2.04", "Si 0.00 2.50 0.00", "Si -2.36 -0.84 0.00", "Si -2.27 1.60 0.00", "Si -1.13 -1.61 1.96", "Si 1.14 1.60 1.96", "Si 1.14 1.60 -1.96", "Si -1.13 -1.61 -1.96", "Si 2.27 -1.61 0.00"]}}, "notes_on_the_results": {"doubts": ["In r²SCAN the clean cell would itself take up charge at that Fermi level, so the neutral line isn't the true reference there."]}, "run_times": ["r²SCAN relaxation of the host alone in the dipole's cell, with a search for lower electronic states, in our DFT code (576 atoms): 521 s on 32 vCPUs (Intel Xeon).", "a search of a defect's sites and shapes, with the learned potential PET-MAD, 2 runs (576 atoms): 344 to 555 s each on 16 vCPUs (AMD EPYC).", "r²SCAN relaxation of the defect in the dipole's cell, with a search for lower electronic states, in our DFT code, 12 runs (577 atoms): 27 to 57 s each on one H100.", "relaxations with a learned potential, and not DFT, 12 runs (577 atoms): 4 to 15 s each on one shared H100.", "r²SCAN relaxation of the host after the guest has left, in the dipole's cell, with a search for lower electronic states, in our DFT code (576 atoms): 36 s on one H100.", "HSE06 single point of the defect in the dipole's cell, with a search for lower electronic states, in our DFT code, 3 runs (577 atoms): 50 to 51 s each on one H100.", "HSE06 single point of the host alone in the dipole's cell, with a search for lower electronic states, in our DFT code (576 atoms): 46 s on one H200.", "r²SCAN relaxation of carriers that the clean core traps, in the dipole's cell, with a search for lower electronic states, in our DFT code, 2 runs (576 atoms): 480 to 506 s each on 32 vCPUs (AMD EPYC).", "dielectric-dependent r²SCAN hybrid single point of the defect in the dipole's cell, with a search for lower electronic states, in our DFT code (577 atoms): 67 s on one H100.", "dielectric-dependent r²SCAN hybrid single point of the host alone in the dipole's cell, with a search for lower electronic states, in our DFT code (576 atoms): 60 s on one H200.", "r²SCAN relaxation of the host alone in the perfect supercell, with a search for lower electronic states, in our DFT code (576 atoms): 321 s on 32 vCPUs (AMD EPYC).", "r²SCAN relaxation of the defect in the perfect supercell, with a search for lower electronic states, in our DFT code, 3 runs (577 atoms): 1,084 to 1,116 s each on 32 vCPUs (Intel Xeon).", "HSE06 single point of the defect in the perfect supercell, with a search for lower electronic states, in our DFT code, 2 runs (577 atoms): 45 to 48 s each on one H200.", "HSE06 single point of the host alone in the perfect supercell, with a search for lower electronic states, in our DFT code (576 atoms): 47 s on one H100.", "dielectric-dependent r²SCAN hybrid single point of the defect in the perfect supercell, with a search for lower electronic states, in our DFT code (577 atoms): 62 s on one H200.", "dielectric-dependent r²SCAN hybrid single point of the host alone in the perfect supercell, with a search for lower electronic states, in our DFT code (576 atoms): 56 s on one H200."]}